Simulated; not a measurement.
{"formula": "Sc2BiS", "space_group": "R3m", "property": "relaxed structure and formation energy", "method": {"name": "r²SCAN", "program": "dft", "known_error": "On compounds other than oxides and halides in our tests, it missed measured formation enthalpies by 0.06 eV per atom and volumes by 1.6% on average. Its competing phases and elements may have used any of our builds. Put on one zero, their energies agreed within 0.13 meV per atom in nine of ten, but about one magnetic run in fifty ended in another state."}, "notes": ["A learned potential took the relaxation's first steps, and DFT finished it. No distortion of lower symmetry was looked for, except any that an order of spins or orbitals brings, so the crystal may be unstable against one.", "The values with spin–orbit coupling rest on a further run, with no atom moved. All the others leave it out.", "The hull is built from a list of measured and predicted phases of these elements, in the same method. Most of those were relaxed by a learned potential and then loosely by DFT, which in a few left the potential's cell as it was.", "In our tests the cohesive energies of 22 transition metals missed by 0.4 eV per atom on average, and a compound carries its elements' errors in proportion.", "Without spin–orbit coupling, which lowers free atoms of Tl, Pb, Bi and Po, the cohesive energy is too high.", "The states at the Fermi level are averaged over about 0.1 eV.", "A label such as Sc1 counts that element's sites, in the structure's order.", "The formation energy is relative to hcp Sc (ferromagnetic in r²SCAN, unlike the real metal; the moments lower that metal by about 40 meV per Sc atom), rhombohedral Bi and orthorhombic S₈.", "Our list of phases has no other structure of this formula, so none was compared."], "values": {"formation_energy_eV_per_atom": -1.355, "energy_above_hull_meV_per_atom": 132, "cohesive_energy_eV_per_atom": 4.68, "band_gap_eV": 0.0, "states_at_fermi_level_per_eV_per_atom": 0.74, "unenhanced_sommerfeld_coefficient_mJ_per_K2_per_mol_of_atoms": 1.75, "density_g_per_cm3": 6.3, "volume_Å3_per_atom": 21.81, "magnetic_order": "none", "formation_energy_with_spin_orbit_eV_per_atom": -1.346, "band_gap_with_spin_orbit_eV": 0.0, "states_at_fermi_level_with_spin_orbit_per_eV_per_atom": 0.73, "dimensions_of_bonding": 3, "is_polar": true, "nearest_neighbours_Å": {"Sc–S": 2.58, "Sc–Bi": 3.01}, "neighbours": {"Sc1": "3 S at 2.58 Å, 3 Bi at 3.01 Å and 3 Sc at 3.59 Å", "Sc2": "3 S at 2.64 Å, 3 Bi at 3.03 Å and 3 Sc at 3.59 Å", "Bi": "6 Sc (3 at 3.01 and 3 at 3.03 Å) [trigonal prism]", "S": "6 Sc (3 at 2.58 and 3 at 2.64 Å) [SSc₆ octahedron, angles 87 to 95°]"}, "shortest_distances_of_other_pairs_Å": {"Bi–Bi": 3.79}, "lowest_mixture_of_other_formulas": [{"formula": "ScBi", "space_group": "P6_3/mmc", "share_of_atoms": 0.5, "formation_energy_eV_per_atom": -0.85, "structure_is_from": "our own calculations"}, {"formula": "ScS", "space_group": "P6_3/mmc", "share_of_atoms": 0.5, "formation_energy_eV_per_atom": -2.123, "structure_is_by_analogy": true}], "energy_above_that_mixture_meV_per_atom": 132}, "structure": {"cell": {"a": 3.791, "c": 21.031}, "sites": [["Sc", "3a", 0, 0, 0], ["Sc", "3a", 0, 0, 0.1983], ["Bi", "3a", 0, 0, 0.4317], ["S", "3a", 0, 0, 0.6017]], "relaxed_in": "r²SCAN", "before_relaxation": {"source": "a calculated one from the Alexandria database", "space_group": "R3m", "cell": {"a": 3.746, "c": 21.595}, "sites": [["Sc", "3a", 0, 0, 0], ["Sc", "3a", 0, 0, 0.2032], ["Bi", "3a", 0, 0, 0.4339], ["S", "3a", 0, 0, 0.6031]]}}, "notes_on_the_results": {"notes": ["Through its 3 S, each Sc shares edges with 3 Sc, and corners with 9 Sc (Sc–S–Sc 92 to 178°). That count leaves out Bi.", "No lower state came from starting with parallel or opposed spins."]}, "run_times": {"relaxation_and_ground_state": ["The learned potential PET-MAD, first guess at the structure, which DFT may not use (4 atoms): 17 s on 4 vCPUs (Intel Xeon).", "r²SCAN single point, 13 runs: from 7 s (4 atoms, 400 k-points, light settings) to 59 s (8 atoms, 200 k-points, spin-polarised, light settings) on 4 vCPUs (AMD EPYC), summing to 5.0 min.", "r²SCAN relaxation (4 atoms, 500 k-points, 6 steps): 16 s on 4 vCPUs (AMD EPYC).", "r²SCAN relaxation (4 atoms, 2,916 k-points, 6 steps): 19 s on 16 vCPUs (AMD EPYC).", "r²SCAN single point with band energies (4 atoms, 578 k-points, bands at 300 k-points): 25 s on 4 vCPUs (AMD EPYC).", "r²SCAN single point with density of states (4 atoms, 1,728 k-points): 21 s on 4 vCPUs (AMD EPYC).", "r²SCAN+SOC single point with density of states (4 atoms, 1,728 k-points): 16 s on 16 vCPUs (AMD EPYC).", "Together these used 35 vCPU-minutes."]}}